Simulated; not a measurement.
{"formula": "SrFe2O(BO3)2", "space_group": "R32", "property": "lattice thermal conductivity", "of": {"temperature_K": 300}, "method": {"name": "the phonons' Boltzmann equation by relaxation times, with three-phonon and isotope scattering but none by spins, and wave-like tunnelling between branches, on forces from r²SCAN+U", "program": "The DFT code and phono3py 4.13, with our own scripts for the force constants", "known_error": "In our tests near 300 K, some in PBEsol, crystals that were too anharmonic for this method or had imaginary modes came out at 0.3 to 4 times the measured value."}, "notes": ["The crystal is taken as perfectly ordered, and any mixing of its elements on one kind of site, as in a solid solution, would usually lower the conductivity, and greatly if their masses differ widely.", "An element's sites are numbered in the order in which the structure lists them.", "Wavevectors q are in the reciprocal axes of the conventional cell.", "The remaining notes are on the crystal's structure and ground state.", "In our tests on oxides, the gap in r²SCAN with a U missed measured ones by 0.5 eV on average, and was about as often too wide as too narrow.", "r²SCAN+U can choose the wrong magnetic order, or give one to a crystal that really has none."], "caution": "Some of these results are doubtful; see the notes after them.", "structure": {"cell": {"a": 5.028, "c": 24.967}, "sites": [["Sr", "3a", 0, 0, 0], ["Fe", "6c", 0, 0, 0.4289], ["B", "6c", 0, 0, 0.2678], ["O", "3b", 0, 0, 0.5], ["O", "18f", 0.036, 0.7468, 0.2696]], "relaxed_in": "r²SCAN+U (U = 2.5 eV on Fe)", "starting_structure": "a calculated one from the Alexandria database"}, "values": {}, "ground_state": {"method": "r²SCAN+U", "program": "dft", "energy_above_hull_meV_per_atom": 67, "magnetic_order": "antiferromagnetic"}, "notes_on_the_results": {"notes": ["The conductivity isn't settled, since the fitted force constants give imaginary phonons, among them one of 7i cm⁻¹ at q = (0, 0, 3/4) (in the Brillouin zone of R32), moving the atoms mostly perpendicular to c, with 39% of its kinetic energy on O (38% on O2), 29% on Fe and 25% on Sr, which may be the fit's error or a real instability.", "With the imaginary modes simply left out, phono3py gives 1.6 W/(m K) at 300 K, as a mean over directions, with principal values from 1.5 to 1.6. That is by relaxation times and tunnelling, and without four-phonon scattering. It may be far off, and counts as no value. In our test in DFT, five real crystals with modes of up to 110i cm⁻¹ came out at 0.3 to 1.9 times their measured conductivities.", "The forces are those of the antiferromagnetic state that was calculated, at 0 K. Its spins then have less symmetry than the crystal, so the fit averages the force constants over their domains, and misses the harmonic forces by 0.6%. Heat that the spins carry is left out, and so is their scattering of phonons. That scattering would lower the lattice's part, above all where the spins are disordered. In our test at 300 K, MnF₂, MnO and MnTe, and NiO and Fe₂O₃ with a U, came out at 0.7 to 1.4 times their measured conductivities, but Cr₂O₃ at 3.4 times.", "Its harmonic spectrum, by frozen waves, leaves it unsettled whether any mode is imaginary. The lowest came out at 1i cm⁻¹ at q = (0, 0, 3/2).", "The remaining notes are on the crystal's structure and ground state.", "In its magnetic order, a distortion shifts atoms by up to 0.01 Å, which is averaged out in the structure that is given."]}, "run_times": {"this_property": ["Drawing of randomly displaced supercells: 3 s on 4 vCPUs (AMD EPYC).", "r²SCAN+U single point, 62 runs (spin-polarised): from 13 s (72 atoms, 3 k-points) to 94 s (120 atoms, 2×2×2 k-mesh) on 16 vCPUs, summing to 34 min.", "PBEsol+U single point (24 atoms, 24 k-points, spin-polarised): 18 s on 4 vCPUs (AMD EPYC).", "PBEsol+U single point (24 atoms, 120 k-points, spin-polarised): 21 s on 16 vCPUs (AMD EPYC).", "PBEsol+U relaxation (24 atoms, 24 k-points, spin-polarised, 5 steps): 12 s on 16 vCPUs (AMD EPYC).", "PBEsol+U single point with band energies, 2 runs (24 atoms, 120 k-points, spin-polarised): 27 s (bands at 22 k-points) and 32 s (bands at 43 k-points) on 16 vCPUs (AMD EPYC).", "PBEsol+U DFPT permittivity and Born charges with their ground state (24 atoms, 48 k-points, further k-points of its own for the field's response, spin-polarised): 47 s on 16 vCPUs (Intel Xeon).", "phono3py, harmonic phonons, after a fit of force constants to given forces (12 atoms, 729 q-points): 96 s on 16 vCPUs (AMD EPYC).", "phono3py, phonon Boltzmann transport by relaxation times with three-phonon scattering, after a fit of force constants to given forces (12 atoms, 729 q-points): 2.9 min on 16 vCPUs (AMD EPYC).", "Together these used 11 vCPU-hours."]}}